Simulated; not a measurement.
{"formula": "MgNb2O6", "space_group": "Pbcn", "property": "the electronic and static permittivities, Born charges and optical vibrations at Γ", "method": {"name": "the dielectric response, starting from the crystal as relaxed in HSEsol", "program": "our DFT code", "run_in": "HSEsol", "as_run": ["Our DFT code calculated the response to a field and the vibrations at Γ by perturbation theory in HSEsol, for the relaxed crystal. The force constants come from a coarser k-mesh than usual, and are corrected by the change that r²SCAN shows between the two."], "by_quantity": ["birefringence: HSEsol, of the electrons alone, at long wavelengths; in size", "refractive index: HSEsol, of the electrons alone, at long wavelengths"], "in_general": "Perturbation theory gives the electronic permittivity and, except in most magnets, the Born charges. Where it can't take the ground state's functional, another stands in. Harmonic vibrations give the ions' part. Against measurements, r²SCAN's electronic permittivity was typically 5% off (HSE06's 2%), at worst 31% high or 66% low, and the top frequency 3%. Across 120 crystals, r²SCAN's static permittivity was typically 4% off below 20, and 21% above. Our DFT code gives the electrons' response and force constants. A repeat uses VASP. Our own scripts take slopes where runs give only forces or Berry phases, impose symmetry and sum rules, find the modes, and apply Gonze and Lee's formulas.", "caveats": ["Those differ slightly, which adds to the error of any difference between the runs, and can by itself fail a check."]}, "notes": ["Our DFT code calculated the response to a field and the vibrations at Γ by perturbation theory in HSEsol, for the relaxed crystal. The force constants come from a coarser k-mesh than usual, and are corrected by the change that r²SCAN shows between the two."], "structure": {"cell": {"a": 14.116, "b": 5.653, "c": 4.985}, "sites": [["Mg", "4c", 0, 0.166, 0.25], ["Nb", "8d", 0.16, 0.3169, 0.7469], ["O", "8d", 0.0796, 0.1156, 0.5909], ["O", "8d", 0.0963, 0.3954, 0.0705], ["O", "8d", 0.244, 0.3758, 0.4191]], "relaxed_in": "HSEsol", "starting_structure": "a measured one from the Crystallography Open Database"}, "values": {"electronic_permittivity": 4.31, "static_permittivity": 20.3, "refractive_index": 2.076, "birefringence": 0.17, "lowest_optical_vibration_at_Γ_in_cm⁻¹": 77, "highest_vibration_at_Γ_without_the_longitudinal_shift_in_cm⁻¹": 941, "highest_vibration_at_Γ_with_the_longitudinal_shift_in_cm⁻¹": 941}, "notes_on_the_results": {"notes": ["Electronic permittivity ε∞, with the ions held: 4.01 along a, 4.21 along b and 4.72 along c, with a mean of 4.31. Well below the gap and above the vibrations, the mean gives a refractive index of 2.076, and the birefringence is 0.170.", "Born charges in e, as means over directions: Mg +2.70 (principal values +2.28, +2.40 and +3.41), Nb +5.84 (principal values +4.69, +5.85 and +6.98), O1 −2.18 (principal values −3.89, −1.38 and −1.28), O2 −2.47 (principal values −4.09, −2.13 and −1.18), O3 −2.54 (principal values −4.28, −2.42 and −0.92).", "Static permittivity, with the ions free and the cell held: 13.7 along a, 18.5 along b and 28.8 along c, with a mean of 20.3. Of the 16.0 that the ions add to the mean, 2.38 comes from the vibration at 236 cm⁻¹ (kinetic energy 61% O, 26% Nb and 13% Mg), 1.42 from that at 268 cm⁻¹ (57% O, 30% Nb and 13% Mg) and 1.41 from that at 172 cm⁻¹ (70% Nb and 25% O). The lowest vibration that adds 0.1 or more is at 142 cm⁻¹ (88% Nb), and adds 0.70. The polar vibrations' mean frequency, weighted by what each adds and taken over inverse squares, is 253 cm⁻¹.", "Optical vibrations at Γ, without the longitudinal shift, run from 77 to 941 cm⁻¹, and number 105. The lowest one's kinetic energy is 74% Nb and 26% O, and the highest one's 86% O and 14% Nb. With the field that a long polar wave brings, the highest frequency in any direction is 941 cm⁻¹."]}, "run_times": {"this_calculation": ["Our DFT code, HSEsol DFPT Γ-point phonons with their ground state (36 atoms, 12 k-points): 55 min on 16 vCPUs (Intel Xeon).", "Our DFT code, r²SCAN DFPT Γ-point phonons with their ground state, 2 runs (36 atoms): 67 s (12 k-points) and 3.3 min (24 k-points) on 16 vCPUs (Intel Xeon).", "Our DFT code, HSEsol single point (36 atoms, 9 k-points): 53 s on 16 vCPUs (AMD EPYC).", "Our DFT code, HSEsol DFPT permittivity and Born charges with their ground state (36 atoms, 9 k-points): 12 min on 16 vCPUs (Intel Xeon).", "Our DFT code, HSEsol DFPT permittivity and Born charges with their ground state (36 atoms, 24 k-points): 10 min on 32 vCPUs (AMD EPYC).", "Our DFT code, r²SCAN DFPT permittivity and Born charges with their ground state (36 atoms, 9 k-points): 47 s on 16 vCPUs (AMD EPYC).", "Our DFT code, r²SCAN DFPT permittivity and Born charges with their ground state (36 atoms, 24 k-points, further k-points of its own for the field's response): 13 s on 16 vCPUs (AMD EPYC).", "Together these used 25 vCPU-hours."]}}